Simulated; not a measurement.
{"formula": "Pb2B2O5", "space_group": "P1", "property": "piezoelectric response", "method": {"name": "r²SCAN, from the Berry phases and stresses of strained cells, the Born charges and the vibrations at Γ, at 0 K", "program": "dft", "known_error": "In our tests of r²SCAN on three crystals like wurtzite, d₃₃ was 2 to 20% from the measured one, and a soft crystal's coefficients, or those whose electrons' and atoms' parts largely cancel, can be much further off."}, "notes": ["The coefficients are the independent ones of one domain, in Voigt's notation, with x along a and y in the plane of a and b. e is for a held strain, and d for a free crystal. Both change sign in the inverted crystal.", "The values leave out spin–orbit coupling.", "The remaining notes are on the crystal's structure and ground state.", "The gap in r²SCAN is typically 20 to 30% too narrow, by our tests.", "With spin–orbit coupling a gap in r²SCAN is usually too narrow, so it needn't be nearer the real one than the gap without."], "structure": {"cell": {"a": 6.999, "b": 7.243, "c": 7.843, "alpha": 76.39, "beta": 76.63, "gamma": 73.66}, "sites": [["Pb", "1a", 0, 0, 0], ["Pb", "1a", 0.0168, 0.0841, 0.4871], ["Pb", "1a", 0.1926, 0.5564, 0.328], ["Pb", "1a", 0.566, 0.9541, 0.8559], ["Pb", "1a", 0.6642, 0.4707, 0.6621], ["Pb", "1a", 0.7514, 0.4872, 0.1711], ["B", "1a", 0.0431, 0.6396, 0.7983], ["B", "1a", 0.1895, 0.3099, 0.6991], ["B", "1a", 0.2023, 0.3453, 0.0069], ["B", "1a", 0.4906, 0.8596, 0.3942], ["B", "1a", 0.5234, 0.1634, 0.1583], ["B", "1a", 0.53, 0.1572, 0.4825], ["O", "1a", 0.0334, 0.2586, 0.0983], ["O", "1a", 0.0455, 0.1889, 0.7305], ["O", "1a", 0.0782, 0.5215, 0.6735], ["O", "1a", 0.117, 0.562, 0.9557], ["O", "1a", 0.305, 0.266, 0.8427], ["O", "1a", 0.3255, 0.2877, 0.5236], ["O", "1a", 0.3445, 0.3235, 0.1262], ["O", "1a", 0.4699, 0.9702, 0.2272], ["O", "1a", 0.4866, 0.6675, 0.4335], ["O", "1a", 0.5153, 0.9504, 0.5223], ["O", "1a", 0.614, 0.2102, 0.2933], ["O", "1a", 0.6627, 0.1712, 0.5965], ["O", "1a", 0.6709, 0.1463, 0.9938], ["O", "1a", 0.9023, 0.4318, 0.407], ["O", "1a", 0.9314, 0.8271, 0.7695]], "relaxed_in": "r²SCAN", "starting_structure": "a calculated one from the Materials Project"}, "values": {"largest_longitudinal_e_C_per_m2": 0.46, "largest_longitudinal_d_pC_per_N": 12.3, "largest_shear_d_pC_per_N": 19.9, "size_of_hydrostatic_d_pC_per_N": 4.4, "largest_longitudinal_g_mV_m_per_N": 103, "largest_thickness_coupling_k2_percent": 1.4, "largest_shear_thickness_coupling_k2_percent": 3.8, "largest_clamped_film_e31f_C_per_m2": 0.6, "largest_harvesting_figure_GPa": 2.9, "e_C_per_m2": {"e11": -0.18, "e12": 0.06, "e13": 0.08, "e14": 0.24, "e15": -0.12, "e16": -0.15, "e21": 0.2, "e22": -0.07, "e23": 0.03, "e24": -0.02, "e25": 0.03, "e26": -0.24, "e31": -0.17, "e32": -0.27, "e33": -0.02, "e34": 0.25, "e35": -0.07, "e36": 0.03}, "d_pC_per_N": {"d11": -3.3, "d12": 0.1, "d13": 0.9, "d14": 8.9, "d15": -2.2, "d16": -13.7, "d21": 3.8, "d22": -3.5, "d23": -1.5, "d24": 5.8, "d25": 4.3, "d26": -17.3, "d31": -0.9, "d32": -3.2, "d33": 0.5, "d34": 7.2, "d35": -0.8, "d36": -4.6}}, "ground_state": {"method": "r²SCAN", "program": "dft", "energy_above_hull_meV_per_atom": 0, "magnetic_order": "none"}, "notes_on_the_results": {"notes": ["Elastic constants, with the atoms free and no field: C₁₁ = 83.2, C₁₂ = 39.6, C₁₃ = 24.2, C₂₂ = 100, C₂₃ = 30.2, C₃₃ = 108, C₄₄ = 43.7, C₅₅ = 34.4 and C₆₆ = 19.5 GPa, among others.", "The longitudinal e is largest in size along (x, y, z) = (0.54, −0.57, 0.62), at −0.46 C/m². Of that, +0.11 comes from the electrons with the atoms held, and −0.57 from the atoms' shifts.", "A plate's most nearly longitudinal thickness vibration has a coupling k² of up to 1.4%, with the plate's normal along (x, y, z) = (0.54, −0.62, 0.57). Along it, the static permittivity with the cell held is 12.3, and the stiffness against stretching is 126 GPa. A shear thickness vibration's k² is up to 3.8%, with the normal along (x, y, z) = (0.07, 0.99, 0.11). Its motion is along (x, y, z) = (0.91, 0.09, −0.40), with an e of 0.23 C/m² in size and a stiffness at zero field of 14.3 GPa. The static permittivity along that normal is 11.0.", "In a film that its substrate holds in the plane, the transverse coefficient e₃₁,f, which is the charge on its faces for a stretch in the plane, is up to 0.60 C/m² in size, with the film's normal along (x, y, z) = (0.85, 0.53, 0.06). With that normal, e₃₁,f is +0.60 C/m² for a stretch along (x, y, z) = (−0.48, 0.71, 0.51), against −0.08 for one across that. Of the +0.60, −0.03 comes from the electrons with the atoms held, and +0.63 from the atoms' shifts, to which the vibration at 81 cm⁻¹ (89% Pb, by kinetic energy) gives +0.32. The harvesting figure e₃₁,f²/ε is up to 2.9 GPa, with the normal along (x, y, z) = (0.71, 0.71, 0.06), where e₃₁,f is 0.59 C/m² in size and the film's relative permittivity is 13.2.", "In size, the largest longitudinal d is 12.3 pC/N, along (x, y, z) = (0.65, 0.76, −0.09). The largest voltage coefficient g of a plate with electrodes on its faces, which is d over the free crystal's permittivity, both along its normal, is 103 mV m/N, along (x, y, z) = (0.58, 0.81, −0.09). The largest shear coefficient of any cut is 19.9 pC/N in size, with the field along (x, y, z) = (0.65, 0.38, 0.66), and the shear in the plane normal to the field. The hydrostatic coefficient, which is the polarisation that an equal pressure on all sides gives, is 4.4 pC/N in size."]}, "run_times": {"this_property": ["r²SCAN DFPT Γ-point phonons, permittivity and Born charges with their ground state (27 atoms, 36 k-points, further k-points of its own for the field's response): 1.8 min on 16 vCPUs (AMD EPYC).", "r²SCAN single point with Berry-phase polarisation, 13 runs (27 atoms, 4×4×4 k-mesh): 9 to 27 s each on 16 vCPUs, summing to 3.0 min.", "Together these used 78 vCPU-minutes."]}}